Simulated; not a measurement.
{"formula": "Ba2Pt9Al16", "space_group": "Immm", "property": "relaxed structure and formation energy", "method": {"name": "r²SCAN", "program": "dft", "known_error": "On alloys and other crystals with few anions or none in our tests, it missed measured formation enthalpies by 0.05 eV per atom and volumes by 1.5% on average. Its competing phases and elements may have used any of our builds. Put on one zero, their energies agreed within 0.13 meV per atom in nine of ten, but about one magnetic run in fifty ended in another state."}, "notes": ["A learned potential took the relaxation's first steps, and DFT finished it. No distortion of lower symmetry was looked for, except any that an order of spins or orbitals brings, so the crystal may be unstable against one.", "The values with spin–orbit coupling rest on a further run, with no atom moved. All the others leave it out.", "The hull is built from a list of measured and predicted phases of these elements, in the same method. Most of those were relaxed by a learned potential and then loosely by DFT, which in a few left the potential's cell as it was.", "In our tests the cohesive energies of 22 transition metals missed by 0.4 eV per atom on average, and a compound carries its elements' errors in proportion.", "The states at the Fermi level are averaged over about 0.1 eV.", "A label such as Pt1 counts that element's sites, in the structure's order.", "The formation energy is relative to bcc Ba, fcc Pt and fcc Al.", "Our list of phases has no other structure of this formula, so none was compared."], "structure": {"cell": {"a": 4.183, "b": 12.17, "c": 18.536}, "sites": [["Ba", "4i", 0, 0, 0.2281], ["Pt", "2a", 0, 0, 0], ["Pt", "4h", 0, 0.2467, 0.5], ["Pt", "4j", 0.5, 0, 0.3822], ["Pt", "8l", 0, 0.3065, 0.343], ["Al", "4g", 0, 0.385, 0], ["Al", "4j", 0.5, 0, 0.0832], ["Al", "8l", 0, 0.1165, 0.3942], ["Al", "8l", 0, 0.1716, 0.0773], ["Al", "8l", 0, 0.3021, 0.2043]], "relaxed_in": "r²SCAN", "before_relaxation": {"source": "a guess, made by putting other elements into another crystal's structure, and relaxing or resizing it with learned potentials", "space_group": "Immm", "cell": {"a": 4.22, "b": 12.171, "c": 18.463}, "sites": [["Ba", "4i", 0, 0, 0.228], ["Pt", "2a", 0, 0, 0], ["Pt", "4h", 0, 0.2465, 0.5], ["Pt", "4j", 0.5, 0, 0.3819], ["Pt", "8l", 0, 0.3068, 0.3436], ["Al", "4g", 0, 0.3855, 0], ["Al", "4j", 0.5, 0, 0.0828], ["Al", "8l", 0, 0.1162, 0.3946], ["Al", "8l", 0, 0.1726, 0.077], ["Al", "8l", 0, 0.3017, 0.204]]}}, "values": {"formation_energy_eV_per_atom": -0.977, "energy_above_hull_meV_per_atom": 8, "cohesive_energy_eV_per_atom": 5.15, "band_gap_eV": 0.0, "states_at_fermi_level_per_eV_per_atom": 0.36, "unenhanced_sommerfeld_coefficient_mJ_per_K2_per_mol_of_atoms": 0.84, "density_g_per_cm3": 8.67, "volume_Å3_per_atom": 17.47, "magnetic_order": "none", "formation_energy_with_spin_orbit_eV_per_atom": -0.968, "band_gap_with_spin_orbit_eV": 0.0, "states_at_fermi_level_with_spin_orbit_per_eV_per_atom": 0.35, "dimensions_of_bonding": 3, "is_polar": false, "nearest_neighbours_Å": {"Pt–Al": 2.5, "Ba–Al": 3.39}, "neighbours": {"Ba": "12 Al at 3.39 to 3.70 Å and 6 Pt (4 at 3.41 and 2 at 3.54 Å)", "Pt1": "8 Al (4 at 2.53 and 4 at 2.60 Å) [cube]", "Pt2": "8 Al (2 at 2.52, 2 at 2.64 and 4 at 2.72 Å) and 2 Pt at 3.00 Å", "Pt3": "8 Al (4 at 2.54, 2 at 2.59 and 2 at 2.89 Å) and 2 Ba at 3.54 Å", "Pt4": "7 Al at 2.50 to 2.72 Å, 1 Pt at 3.00 Å and 2 Ba at 3.41 Å", "Al1": "4 Pt (2 at 2.59 and 2 at 2.64 Å) and 7 Al (1 at 2.80, 4 at 2.87 and 2 at 2.97 Å)", "Al2": "4 Pt (2 at 2.60 and 2 at 2.72 Å), 5 Al (4 at 2.96 and 1 at 3.08 Å) and 2 Ba at 3.40 Å", "Al3": "4 Pt (1 at 2.50, 1 at 2.52 and 2 at 2.54 Å), 5 Al (1 at 2.84, 2 at 2.87 and 2 at 2.95 Å) and 1 Ba at 3.39 Å [2 more Al at 3.36 Å]", "Al4": "5 Pt (1 at 2.53, 2 at 2.57 and 2 at 2.72 Å), 5 Al at 2.84 to 2.97 Å and 1 Ba at 3.49 Å [2 more Al at 3.36 Å]", "Al5": "4 Pt (1 at 2.57, 2 at 2.62 and 1 at 2.89 Å), 5 Al (1 at 2.84, 2 at 2.95 and 2 at 2.98 Å) and 3 Ba (2 at 3.43 and 1 at 3.70 Å)"}, "lowest_mixture_of_other_formulas": [{"formula": "Pt2Al3", "space_group": "P-3m1", "share_of_atoms": 0.556, "formation_energy_eV_per_atom": -1.083, "structure_is_from": "the Materials Project"}, {"formula": "BaPt2Al5", "space_group": "Immm", "share_of_atoms": 0.296, "formation_energy_eV_per_atom": -0.866, "structure_is_from": "OQMD"}, {"formula": "BaPtAl2", "space_group": "Cmcm", "share_of_atoms": 0.148, "formation_energy_eV_per_atom": -0.858, "structure_is_by_analogy": true}], "energy_above_that_mixture_meV_per_atom": 8}, "notes_on_the_results": {"notes": ["The relaxed crystal is itself among the listed phases, one built by analogy with a form of Ce₂Pt₉Al₁₆.", "No lower state came from starting with parallel spins."]}, "run_times": {"relaxation_and_ground_state": ["The learned potential PET-MAD, first guess at the structure, which DFT may not use (27 atoms): 13 s on 4 vCPUs (Intel Xeon).", "r²SCAN single point (27 atoms, 24 k-points, spin-polarised): 26 s on 4 vCPUs (AMD EPYC).", "r²SCAN single point, 4 runs (27 atoms): from 10 s to 16 s (both of those: 81 k-points, spin-polarised, light settings) on 16 vCPUs (AMD EPYC), summing to 48 s.", "r²SCAN relaxation, 2 runs (27 atoms): 13 s (81 k-points, 5 steps) and 24 s (192 k-points, 4 steps) on 16 vCPUs (AMD EPYC).", "r²SCAN single point with band energies (27 atoms, 144 k-points, bands at 99 k-points): 29 s on 16 vCPUs (AMD EPYC).", "r²SCAN single point with density of states (27 atoms, 48 k-points, 384-point k-mesh for the density of states): 18 s on 16 vCPUs (Intel Xeon).", "r²SCAN+SOC single point with density of states (27 atoms, 48 k-points, 384-point k-mesh for the density of states): 74 s on 16 vCPUs (AMD EPYC).", "Together these used 58 vCPU-minutes."]}}